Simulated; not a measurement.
{"formula": "TaPt9In2", "space_group": "P4/mmm", "property": "Bader charges", "method": {"name": "r²SCAN, with Bader's analysis of the density", "program": "our DFT code", "known_error": "In our tests on over 100 crystals, our DFT code's and VASP's mean charges of an element differed by 0.01 e in the median, and by about 0.3 e at most, in perchlorates, where our DFT code's match a calculation with all the electrons."}, "notes": ["Sites are numbered by element in the order of the structure's list, and are given only where an element's atoms differ by 0.05 e or more.", "A Bader charge is not an oxidation state: in a salt it's usually smaller, and in an alloy it also counts how the atoms share the space.", "Our own script averages the atoms' charges, and gives any maximum of the density on a bond between two like atoms of a non-metal or metalloid to those atoms.", "Electrons between the atoms, as in an electride, count as an atom's unless the density has a maximum there.", "The values leave out spin–orbit coupling."], "structure": {"cell": {"a": 4.004, "c": 11.969}, "sites": [["Ta", "1a", 0, 0, 0], ["Pt", "1c", 0.5, 0.5, 0], ["Pt", "2e", 0, 0.5, 0.5], ["Pt", "2h", 0.5, 0.5, 0.3295], ["Pt", "4i", 0, 0.5, 0.158], ["In", "2g", 0, 0, 0.335]], "relaxed_in": "r²SCAN", "starting_structure": "a calculated one from the Alexandria database"}, "values": {"mean_charges_e": {"Ta": 1.9, "Pt": -0.46, "In": 1.11}, "charges_of_unlike_sites_e": {"Pt1": -0.49, "Pt2": -0.4, "Pt3": -0.43, "Pt4": -0.49}, "mean_basin_volumes_Å3": {"Ta": 11.5, "Pt": 17.2, "In": 13.0}}, "ground_state": {"method": "r²SCAN", "program": "our DFT code", "energy_above_hull_meV_per_atom": 0, "magnetic_order": "none"}, "run_times": {"this_property": ["Our DFT code, r²SCAN single point with Bader charges (12 atoms, 432 k-points): 28 s on 4 vCPUs (AMD EPYC)."]}}